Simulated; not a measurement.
{"material": "rutile TiO₂ with 2 Al for Ti and 1 O vacancy in 8 formula units, in the lowest arrangement found, as a (101) film at −2% biaxial strain", "wanted": "its permittivity, soft modes and gap, as a capacitor's dielectric", "series": ["rutile TiO₂ with n times 2 Al for Ti and 1 O vacancy, in the lowest arrangement found, as a (101) film at −2% biaxial strain: the share changes", "rutile TiO₂ with 2 Al for Ti and 1 O vacancy in 8 formula units, in the lowest arrangement found, as a (hkl) film at −2% biaxial strain: the film's plane changes", "rutile TiO₂ with 2 Al for Ti and 1 O vacancy in 8 formula units, in the lowest arrangement found, as a (101) film under biaxial strain: the strain changes"], "method": "Plane-wave PAW DFT in VASP 6.6.1 (a patched build, r10), at 0 K and without spin, in a neutral periodic cell, Ti₆Al₂O₁₅. It has a cutoff of 600 eV, mostly the GW potentials, a correction for Pulay stress, and 16 k-points, moved a quarter of a step off Γ. The learned potential PET-MAD relaxed all 16 distinct arrangements of the added and missing atoms, and the film keeps the stress-free cell's. It then searched for distortions from 33 shaken starts, and PBEsol relaxed its lowest minimum. The arrangements had two searches, of which the second and longer favoured symmetric ones, and replaced the first only if PBEsol put it 3 meV per formula unit lower. As the cell repeats, its added Al atoms form endless sheets of sites under 4.7 Å apart. Each functional relaxed the atoms and the lattice itself, and went on downhill wherever a vibration at Γ was unstable, alone or with a strain, whose stiffness was taken from the learned potential. So only distortions with this cell's period were tried. The film is a bulk cell with no surfaces, which can stretch and shear out of its plane. Its strain is counted from the stress-free cell's lattice in the same functional, with the shear that its dopants' order gives it, and is positive in tension. Force constants are by central differences: along all 66 directions in PBEsol, and along the soft and polar ones (9 in r²SCAN+rVV10 and 11 in the LDA) in the others, with PBEsol's between the rest. Optical permittivities and Born charges are by perturbation theory, which VASP doesn't have for meta-GGAs. So each permittivity that is labelled r²SCAN+rVV10 has that functional's structure and forces, but PBEsol's optical part and Born charges on that structure. For fields of 1 MV/cm, the atoms are relaxed at fixed strain under the field's forces on their zero-field Born charges, with the symmetry that the field leaves. Gaps are on a finer mesh through Γ. A hybrid's is for the r²SCAN+rVV10 structure, as PBEsol's gap there plus the hybrid's change from it on a coarse mesh. The dielectric-dependent hybrid is PBE0 with its share of exact exchange set to 1 over PBEsol's mean optical permittivity there.", "definitions": "Permittivities are relative and at fixed strain, for one domain with classical ions at 0 K, and have no part from moving walls, hopping defects or carriers. a, b and c are the conventional axes of the ideal rutile structure, as this cell deforms them. Where it shears them, values along a, b and c are along the three perpendicular directions that lie nearest to them. A mean is a third of the trace. A numerical range is for every force constant being 0.1 eV/Å² stiffer or softer, and a permittivity is given as over a value where a direction that carries a dipole is too flat to resolve. The permittivity between two fields is the change in electric displacement over the change in field, each applied to the relaxed cell. An axis's soft mode is the lowest transverse vibration that gives at least a tenth of the ions' permittivity along it, or else the one that gives most. Where several give about a tenth, a slight change in the forces can change which that is. Even with no strain, a film's plane can split equal vibrations, and so their share. A negative frequency is an imaginary one. A polar distortion is one that allows a polarisation which the ions on their ideal sites wouldn't, and may be only a dopant's off-centring. Shifts are from the nearest ideal sites, less the anions' mean shift. Their polarisation has no part from the electrons, and includes that of the atoms that move around a dopant or vacancy, which isn't ferroelectricity. Space groups hold within 0.012 Å, and coordinations are Hoppe's effective ones. A cell's framework is the bonds of the cations on Ti's sites, up to 1.3 times each one's mean length. The cell counts as its phase while it keeps most of the ideal framework's bonds, gains few others, and keeps roughly its shape, so it may be tilted, distorted, or rebuilt around a dopant.", "known_errors": ["Against measurements, where the first method is judged by marks that were set beforehand. In these checks alone, a cell with any polar distortion counts as having a 1/ε of 0, since none of the measured crystals is ferroelectric.", "1/ε of rutile, anatase, SnO₂ and GeO₂ at room temperature, in r²SCAN+rVV10, PBEsol and the LDA: 7 values are off by a mean 27%, 31% and 21%, or with signs −23%, −31% and −19% (mark 20%). That misses.", "1/ε of rutile, titanates and BaZrO₃ under 50 K, in r²SCAN+rVV10, PBEsol and the LDA: 6 values are off by a mean 32%, 49% and 31%, or with signs −27%, −49% and −2.7% (mark 20%). That misses.", "1/ε between undoped oxides or their axes, in r²SCAN+rVV10, PBEsol and the LDA: 20 changes are off by 23%, 24% and 26% of their mean size (mark 50%); the sign is right in 20, 20 and 20 of 20 (mark 80%). That passes. Scored again afterwards, with each polar cell's own permittivity: 20 changes are off by 24%, 26% and 26% of their mean size; the sign is right in 20, 19 and 20 of 20.", "1/ε with doping or alloying, in rutile, perovskites and MgO, where Al in rutile has only a sign, in r²SCAN+rVV10, PBEsol and the LDA: 7 changes are off by 132%, 122% and 136% of their mean size (mark 50%); the sign is right in 8, 5 and 7 of 10 (mark 80%). That misses. Scored again afterwards, with each polar cell's own permittivity: 7 changes are off by 62%, 72% and 63% of their mean size; the sign is right in 8, 6 and 7 of 10.", "Anatase's soft mode under strain, with no measurement on strained rutile, in r²SCAN+rVV10, PBEsol and the LDA: 3 changes are off by 113%, 121% and 62% of their mean size (mark 50%); the sign is right in 3, 3 and 3 of 3 (mark 100%). That misses.", "SrTiO₃'s permittivity between ±1 MV/cm at room temperature, from a fit that is probably extrapolated, and which of two directions in rutile a field lowers more, in r²SCAN+rVV10, PBEsol and the LDA: 1 value is off by 39%, 54% and 17%, or with signs 39%, 54% and 17% (mark 30%); the sign is right in 1, 1 and 1 of 1 (mark 100%). That misses.", "Undoped oxides' soft modes at room temperature, in r²SCAN+rVV10, PBEsol and the LDA: 11 values are off by a mean 17%, 27% and 15%, or with signs −14%, −27% and −9% (mark 15%). That misses.", "Lattice constants from rutile to RuO₂, IrO₂ and SnO₂, in r²SCAN+rVV10, PBEsol and the LDA: 6 changes are off by 10%, 17% and 16% of their mean size (mark 20%); the sign is right in 6, 6 and 6 of 6 (mark 100%). That passes.", "Undoped oxides' lattice constants at room temperature, in r²SCAN+rVV10, PBEsol and the LDA: 12 values are off by a mean 0.2%, 0.3% and 1.2%, or with signs −0.2%, −0.3% and −1.2% (mark 0.5%). That passes.", "Undoped oxides' optical permittivity, which for the first method is PBEsol's on its structure, in r²SCAN+rVV10, PBEsol and the LDA: 7 values are off by a mean 15%, 16% and 15%, or with signs 15%, 16% and 15% (mark 10%). That misses.", "Undoped oxides' gaps, mostly optical ones, in HSE06, the dielectric-dependent hybrid, r²SCAN+rVV10, PBEsol and the LDA: 18 values are off by a mean 8%, 6%, 29%, 42% and 40%, or with signs −2.6%, 3.0%, −29%, −42% and −40% (mark 10%); 11 changes are off by 38%, 20%, 38%, 48% and 43% of their mean size (mark 50%); the sign is right in 10, 11, 10, 9 and 10 of 11 (mark 80%). That passes.", "Undoped rutile TiO₂ is much too soft here. Its permittivity in r²SCAN+rVV10 is about 270 along a and 440 along c, against a measured 90 and 167 at room temperature, and 115 and 251 at 4 K (Samara and Peercy). So it probably turns polar too readily with strain or dopants. In PBEsol even the stress-free crystal distorts, by its vibration at (½, ½, ¼), which the real one doesn't.", "A ferroelectric cell's permittivity is that of one frozen domain. So a dopant or strain that makes it more polar can lower it here, and yet raise it at room temperature, by bringing the Curie point nearer. No such permittivity has a check against measurements.", "A finer k-mesh moved a soft mode's force constant by up to 0.1 eV/Å² in rutile, anatase and SrTiO₃, which is about 3% of a permittivity of 100, and 30% of one of 1,000. Equivalent axes can differ by as much. Four cases were repeated whole on finer meshes, which moved their gaps by under 1%.", "In the first 63 repeats in Quantum ESPRESSO, with other potentials, PBEsol's 1/ε differed by a median 3%. Soft crystals differed more: KTaO₃'s permittivity was about 330 here and 2,500 there, and BaO's 109 and 75.", "A doped cell is one arrangement, and not an average over them. So the arrangement, and the cell's shape, can decide the sign of a change, and of a trend with the share.", "The learned potential slightly favours polar forms. Of the first 135 cells that were searched again from another seed, two ended lower, by 1 and 4 meV per formula unit. "], "static_permittivity_normal_to_the_film": {"r²SCAN+rVV10": 57.2, "PBEsol": 64.2, "LDA": 57.0}, "static_permittivity_along_a_b_c": {"r²SCAN+rVV10": [32.3, 31.4, 59.6], "PBEsol": [31.8, 30.7, 68.2], "LDA": [34.2, 33.2, 59.3]}, "mean_static_permittivity": {"r²SCAN+rVV10": 41.1, "PBEsol": 43.6, "LDA": 42.2}, "principal_static_permittivities": {"r²SCAN+rVV10": [26.6, 35.5, 61.2], "PBEsol": [27.9, 32.9, 69.9], "LDA": [26.8, 39.0, 60.8]}, "optical_permittivity_along_a_b_c": {"PBEsol on the r²SCAN+rVV10 structure": [5.71, 5.67, 6.53], "PBEsol": [5.65, 5.61, 6.49], "LDA": [5.76, 5.71, 6.56]}, "normal to the film": {"static_permittivity's_numerical_range": {"r²SCAN+rVV10": [56.1, 58.4], "PBEsol": [62.7, 65.9], "LDA": [55.9, 58.2]}, "permittivity_between_fields_of_±1_MV_per_cm": {"r²SCAN+rVV10": 56.8, "PBEsol": 63.5, "LDA": 56.7}, "polarisation_gained_in_each_field_uC_per_cm2": {"r²SCAN+rVV10": [4.84, 5.05], "PBEsol": [5.33, 5.74], "LDA": [4.84, 5.02]}, "energy_stored_in_each_field_J_per_cm3": {"r²SCAN+rVV10": [2.38, 2.51], "PBEsol": [2.6, 2.87], "LDA": [2.38, 2.51]}}, "soft_mode_along_a_b_c_per_cm": {"r²SCAN+rVV10": [157, 276, 157], "PBEsol": [148, 264, 123], "LDA": [155, 114, 155]}, "its_share_of_the_ions'_permittivity": {"r²SCAN+rVV10": [0.11, 0.1, 0.51], "PBEsol": [0.1, 0.12, 0.12], "LDA": [0.09, 0.1, 0.52]}, "the_cell's_lowest_and_highest_optical_vibration_per_cm": {"PBEsol": [93, 870]}, "gap_eV": {"r²SCAN+rVV10": 2.62, "PBEsol": 2.21, "LDA": 2.19, "HSE06": 3.87, "dielectric-dependent hybrid": 3.81}, "dielectric-dependent_hybrid's_share_of_exact_exchange": 0.167, "space_group": {"r²SCAN+rVV10": "P1, whose arrangement is itself polar", "PBEsol": "P1, whose arrangement is itself polar", "LDA": "P1, whose arrangement is itself polar"}, "a_b_c_A": {"r²SCAN+rVV10": [4.489, 4.444, 2.969], "PBEsol": [4.502, 4.458, 2.964], "LDA": [4.462, 4.414, 2.942]}, "angles_deg": {"r²SCAN+rVV10": [89.7, 87.8, 88.4], "PBEsol": [89.7, 87.8, 88.2], "LDA": [89.7, 87.8, 88.4]}, "volume_per_formula_unit_A3": {"r²SCAN+rVV10": 29.57, "PBEsol": 29.7, "LDA": 28.94}, "mean_polar_shift_of_Ti_along_a_b_c_A": {"r²SCAN+rVV10": [-0.027, -0.028, 0.043], "PBEsol": [-0.032, -0.034, 0.046], "LDA": [-0.024, -0.025, 0.042]}, "polarisation_of_the_ions'_shifts_by_formal_charges_uC_per_cm2": {"r²SCAN+rVV10": 10.3, "PBEsol": 11.6, "LDA": 9.7}, "as_a_film": {"normal_along_a_b_c": [0.55, -0.01, 0.84], "mean_stress_in_the_plane_GPa": {"r²SCAN+rVV10": -7.4, "PBEsol": -6.8, "LDA": -7.4}, "energy_over_the_stress-free_cell_meV_per_formula_unit": {"r²SCAN+rVV10": 26.9, "PBEsol": 25.1, "LDA": 26.3}}, "what_explains_them_in_r²SCAN+rVV10": {"by_element": {"Al": {"mean_bond_A": 1.859, "shortest_bond_A": 1.781, "coordination": 5.5, "largest_shift_A": 0.29, "mean_PBEsol_born_charge_along_a_b_c_e": [3.46, 3.42, 3.48]}, "Ti": {"mean_bond_A": 1.917, "shortest_bond_A": 1.747, "coordination": 5.4, "largest_shift_A": 0.42, "mean_PBEsol_born_charge_along_a_b_c_e": [5.37, 5.31, 6.38]}, "O": {"largest_shift_A": 0.28, "mean_PBEsol_born_charge_along_a_b_c_e": [-2.61, -2.58, -3.02]}}, "framework's_bonds": {"ideal": 45, "lost": 0, "new": 0}, "cations_on_the_sites_beside_each_anion_vacancy": ["Al Ti Ti"], "valence_edge": {"over_the_mean_potential_at_the_oxygen_cores_eV": 122.72, "elements'_shares": {"O": 0.98}}, "conduction_edge": {"over_the_mean_potential_at_the_oxygen_cores_eV": 125.33, "elements'_shares": {"Ti": 0.9, "O": 0.08}}}, "changes": {"from": "rutile TiO₂ with 2 Al for Ti and 1 O vacancy in 8 formula units, in the lowest arrangement found, as a (101) film at 0% biaxial strain", "1000 over the static permittivity normal to the film": {"r²SCAN+rVV10": 0.5, "PBEsol": 0.7, "LDA": 0.4, "methods_agree_on_the_sign": "too close to tell"}, "1000 over the mean static permittivity": {"r²SCAN+rVV10": 0.5, "PBEsol": 0.8, "LDA": 0.6, "methods_agree_on_the_sign": "yes"}, "the permittivity between fields of ±1 MV/cm normal to the film": {"r²SCAN+rVV10": -1.3, "PBEsol": -2.3, "LDA": -1.3, "methods_agree_on_the_sign": "too close to tell"}, "the gap, in eV": {"r²SCAN+rVV10": 0.05, "PBEsol": 0.04, "LDA": 0.05, "HSE06": 0.07, "dielectric-dependent hybrid": 0.03, "methods_agree_on_the_sign": "yes"}}, "r²SCAN+rVV10_structure": {"cell_A": [[4.554, 4.504, 0.107], [4.421, -4.383, 0.073], [-4.597, -0.07, -6.026]], "fractional_positions": {"Al": "0.3686 0.8675 0.7356; 0.8759 0.3969 0.7919", "Ti": "0.1062 0.6323 0.2641; 0.3208 0.2514 0.5056; 0.5867 0.1018 0.2044; 0.9829 0.9980 0.9930; 0.7412 0.7517 0.5043; 0.4716 0.4955 0.9892", "O": "0.3658 0.1714 0.7365; 0.3624 0.5656 0.7382; 0.0545 0.7533 0.5049; 0.4503 0.7522 0.5059; 0.1351 0.3215 0.2616; 0.1284 0.9386 0.2587; 0.1942 0.5026 0.0049; 0.8814 0.0833 0.7577; 0.8839 0.6707 0.7530; 0.6058 0.2555 0.5103; 0.6317 0.4245 0.2519; 0.2922 0.9899 0.9788; 0.6841 0.9906 0.9847; 0.6335 0.8302 0.2565; 0.7977 0.5049 0.0083"}}, "run_times": ["a search with the learned potential PET-MAD, 2 runs (23 atoms): 105 to 143 s each on 16 vCPUs (AMD EPYC, Intel Xeon).", "a search with the learned potential PET-MAD (23 atoms): 110 s on 32 vCPUs (Intel Xeon).", "PBEsol relaxation in VASP, 9 runs (23 atoms): 138 to 295 s each on 16 vCPUs (AMD EPYC, Intel Xeon).", "PBEsol forces on displaced atoms in VASP, 16 runs (23 atoms): 676 to 1,400 s each on 16 vCPUs (AMD EPYC, Intel Xeon).", "r²SCAN+rVV10 relaxation in VASP, 2 runs (23 atoms): 602 to 969 s each on 16 vCPUs (AMD EPYC).", "PBEsol permittivity and Born charges by perturbation theory in VASP, 3 runs (23 atoms): 761 to 1,410 s each on 16 vCPUs (AMD EPYC, Intel Xeon).", "r²SCAN+rVV10 forces on displaced atoms in VASP, 10 runs (23 atoms): 570 to 910 s each on 16 vCPUs (AMD EPYC, Intel Xeon).", "r²SCAN+rVV10 relaxation under constant forces in VASP, 2 runs (23 atoms): 783 to 1,096 s each on 16 vCPUs (AMD EPYC, Intel Xeon).", "r²SCAN+rVV10 levels on a fine mesh in VASP (23 atoms): 286 s on 16 vCPUs (Intel Xeon).", "PBEsol relaxation under constant forces in VASP, 2 runs (23 atoms): 242 to 255 s each on 16 vCPUs (AMD EPYC).", "PBEsol levels on a fine mesh in VASP, 3 runs (23 atoms): 140 to 323 s each on 16 vCPUs (AMD EPYC, Intel Xeon).", "LDA relaxation in VASP, 2 runs (23 atoms): 231 to 289 s each on 16 vCPUs (AMD EPYC, Intel Xeon).", "LDA forces on displaced atoms in VASP, 5 runs (23 atoms): 158 to 824 s each on 16 vCPUs (AMD EPYC).", "LDA permittivity and Born charges by perturbation theory in VASP (23 atoms): 739 s on 16 vCPUs (AMD EPYC).", "LDA relaxation under constant forces in VASP, 2 runs (23 atoms): 182 to 247 s each on 16 vCPUs (AMD EPYC, Intel Xeon).", "LDA levels on a fine mesh in VASP (23 atoms): 119 s on 16 vCPUs (Intel Xeon).", "HSE06 single point in VASP, 2 runs (23 atoms): 455 to 601 s each on 32 vCPUs (AMD EPYC).", "dielectric-dependent hybrid single point in VASP (23 atoms): 457 s on 32 vCPUs (AMD EPYC)."]}